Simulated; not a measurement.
{"formula": "C28H30MnN6O8S2", "space_group": "P-1", "property": "relaxed structure and formation energy", "method": {"name": "r²SCAN+rVV10", "program": "dft", "known_error": "On molecular and organic crystals with hydrogen in our tests, none with a Hubbard U, it put 14 formation energies 0.1 eV per atom below their measured enthalpies, and made volumes 5% too small, on average. Its competing phases and elements may have used one too. Put on one zero, their energies agreed within 0.13 meV per atom in nine of ten, but about one magnetic run in fifty ended in another state."}, "notes": ["The hull is built from a list of measured and predicted phases of these elements, in the same method. Most of those were relaxed by a learned potential and then loosely by DFT, which in a few left the potential's cell as it was.", "In our tests the cohesive energies of 22 transition metals missed by 0.4 eV per atom on average, and a compound carries its elements' errors in proportion.", "The formation energy leaves out zero-point energy, which matters with so much hydrogen.", "An organic compound can lie far above the hull and still keep, since its bonds change only over high barriers.", "The groups are judged by their atoms' distances, and leave out bonds to metals.", "A label such as N1 counts that element's sites, in the structure's order.", "Our list of phases has no other structure of this formula, so none was compared.", "Without a U, the gap in r²SCAN+rVV10 of a compound with moments on an open d shell can be several times too narrow.", "r²SCAN+rVV10 can choose the wrong magnetic order, or give one to a crystal that really has none."], "caution": "Some of these results are doubtful; see the notes after them.", "structure": {"cell": {"a": 6.948, "b": 7.762, "c": 14.695, "alpha": 102.64, "beta": 100.03, "gamma": 92.6}, "sites": [["N", "2i", 0.0603, 0.0985, 0.8726], ["N", "2i", 0.0772, 0.6516, 0.4151], ["N", "2i", 0.1165, 0.2524, 0.0932], ["H", "2i", 0.0407, 0.358, 0.9394], ["H", "2i", 0.0689, 0.4785, 0.7983], ["H", "2i", 0.0803, 0.8475, 0.7933], ["H", "2i", 0.1122, 0.9454, 0.6471], ["H", "2i", 0.1394, 0.1755, 0.5672], ["H", "2i", 0.218, 0.3944, 0.6367], ["H", "2i", 0.2912, 0.6451, 0.9438], ["H", "2i", 0.2793, 0.9324, 0.2875], ["H", "2i", 0.3416, 0.8861, 0.0895], ["H", "2i", 0.3454, 0.1848, 0.4389], ["H", "2i", 0.3727, 0.8204, 0.8955], ["H", "2i", 0.4305, 0.7136, 0.1918], ["H", "2i", 0.4643, 0.0844, 0.2724], ["H", "2i", 0.4701, 0.0812, 0.6643], ["H", "2i", 0.5271, 0.7635, 0.9913], ["Mn", "1a", 0, 0, 0], ["C", "2i", 0.0573, 0.2714, 0.8729], ["C", "2i", 0.0733, 0.3376, 0.7942], ["C", "2i", 0.0816, 0.9866, 0.7923], ["C", "2i", 0.0939, 0.2202, 0.7107], ["C", "2i", 0.0987, 0.0419, 0.7104], ["C", "2i", 0.1061, 0.2833, 0.6219], ["C", "2i", 0.1041, 0.4729, 0.408], ["C", "2i", 0.2439, 0.7607, 0.4645], ["C", "2i", 0.2411, 0.3382, 0.1528], ["C", "2i", 0.3102, 0.4661, 0.4545], ["C", "2i", 0.3747, 0.7747, 0.9606], ["C", "2i", 0.3948, 0.6401, 0.4888], ["C", "2i", 0.4118, 0.3197, 0.4646], ["C", "2i", 0.4295, 0.9477, 0.2757], ["O", "2i", 0.0225, 0.6473, 0.6273], ["O", "2i", 0.255, 0.9214, 0.4829], ["O", "2i", 0.2914, 0.9024, 0.0249], ["O", "2i", 0.4528, 0.8369, 0.1879], ["S", "2i", 0.4114, 0.4549, 0.2364]], "relaxed_in": "r²SCAN+rVV10", "before_relaxation": {"source": "a measured one from the Crystallography Open Database", "space_group": "P-1", "cell": {"a": 7.198, "b": 7.83, "c": 14.782, "alpha": 103.09, "beta": 101.38, "gamma": 91.07}, "sites": [["N", "2i", 0.0586, 0.0995, 0.8729], ["N", "2i", 0.0854, 0.6521, 0.4148], ["N", "2i", 0.1427, 0.2451, 0.0991], ["H", "2i", 0.0524, 0.3524, 0.9306], ["H", "2i", 0.0714, 0.4547, 0.7986], ["H", "2i", 0.0735, 0.8677, 0.7897], ["H", "2i", 0.0945, 0.9599, 0.6552], ["H", "2i", 0.1231, 0.1834, 0.5753], ["H", "2i", 0.1951, 0.3724, 0.6369], ["H", "2i", 0.2928, 0.6643, 0.9237], ["H", "2i", 0.299, 0.951, 0.287], ["H", "2i", 0.327, 0.859, 0.07], ["H", "2i", 0.361, 0.22, 0.452], ["H", "2i", 0.3978, 0.8334, 0.9127], ["H", "2i", 0.435, 0.728, 0.193], ["H", "2i", 0.457, 0.075, 0.269], ["H", "2i", 0.485, 0.066, 0.672], ["H", "2i", 0.4858, 0.7396, 0.9928], ["Mn", "1a", 0, 0, 0], ["C", "2i", 0.0599, 0.2726, 0.8745], ["C", "2i", 0.072, 0.3347, 0.7953], ["C", "2i", 0.0725, 0.9871, 0.7915], ["C", "2i", 0.0848, 0.2199, 0.712], ["C", "2i", 0.0855, 0.0415, 0.7104], ["C", "2i", 0.094, 0.2808, 0.6228], ["C", "2i", 0.1106, 0.4752, 0.4103], ["C", "2i", 0.2463, 0.7603, 0.4625], ["C", "2i", 0.2556, 0.339, 0.1575], ["C", "2i", 0.3145, 0.4664, 0.4567], ["C", "2i", 0.3696, 0.7697, 0.9573], ["C", "2i", 0.3959, 0.6387, 0.487], ["C", "2i", 0.4141, 0.3229, 0.4692], ["C", "2i", 0.4347, 0.9608, 0.2746], ["O", "2i", 0.0119, 0.6424, 0.6222], ["O", "2i", 0.2573, 0.919, 0.4793], ["O", "2i", 0.2699, 0.8754, 0.02], ["O", "2i", 0.4521, 0.8429, 0.188], ["S", "2i", 0.415, 0.4639, 0.2392]]}}, "values": {"formation_energy_eV_per_atom": -0.262, "energy_above_hull_meV_per_atom": 219, "cohesive_energy_eV_per_atom": 4.89, "band_gap_eV": 0.13, "gap_is_direct": true, "least_direct_gap_eV": 0.13, "density_g_per_cm3": 1.53, "volume_Å3_per_atom": 10.11, "magnetic_order": "ferromagnetic", "kind_of_order_is_decided_in_this_method": false, "net_moment_μB_per_formula_unit": 4.99, "covalent_groups_of_non_metals_per_formula_unit": {"C22H14N4O4": 1, "CNS": 2, "CH4O": 4}, "dimensions_of_bonding": 1, "is_polar": false, "nearest_neighbours_Å": {"H–O": 0.98, "H–C": 1.08, "N–C": 1.18, "C–O": 1.21, "C–C": 1.38, "C–S": 1.62, "N–Mn": 2.16}, "neighbours": {"N1": "2 C at 1.34 Å (118° apart) and 1 Mn at 2.27 Å", "N2": "3 C (2 at 1.39 and 1 at 1.45 Å)", "N3": "1 C at 1.18 Å and 1 Mn at 2.16 Å (C–N–Mn 150°)", "H1, H2, H3, H4, H5, H6, H7, H8, H10, H11, H13, H14 and H15": "1 C at 1.08 to 1.09 Å", "H9": "1 O at 0.99 Å, facing 1 O at 1.65 Å (O–H···O 170°)", "H12": "1 O at 0.98 Å, facing 1 S at 2.25 Å (O–H···S 167°)", "Mn": "4 N (2 at 2.16 and 2 at 2.27 Å) and 2 O at 2.19 Å [MnN₄O₂ octahedron]", "C1 and C3": "1 H at 1.08 to 1.09 Å, 1 N at 1.34 Å and 1 C at 1.38 Å (N–C–C 123°)", "C2, C5 and C13": "1 H at 1.08 Å and 2 C at 1.38 to 1.39 Å (C–C–C 114 to 119°)", "C4, C10 and C12": "3 C at 1.39 to 1.50 Å", "C6": "2 H at 1.09 Å (110° apart), 1 N at 1.45 Å and 1 C at 1.50 Å (N–C–C 111°)", "C7 and C8": "1 O at 1.21 Å, 1 N at 1.39 Å and 1 C at 1.48 to 1.49 Å", "C9": "1 N at 1.18 Å and 1 S at 1.62 Å (N–C–S 179°)", "C11 and C14": "3 H at 1.09 Å and 1 O at 1.43 Å", "O1 and O2": "1 C at 1.21 Å", "O3": "1 H at 0.99 Å, 1 C at 1.43 Å and 1 Mn at 2.19 Å (C–O–Mn 127°)", "O4": "1 H at 0.98 Å and 1 C at 1.43 Å", "S": "1 C at 1.62 Å"}, "lowest_mixture_of_other_formulas": [{"formula": "C", "share_of_atoms": 0.353}, {"formula": "(NH4)2CO3·H2O", "space_group": "Pnma", "share_of_atoms": 0.34, "formation_energy_eV_per_atom": -0.855, "structure_is_from": "OQMD"}, {"formula": "(NH4)2S", "space_group": "Fm-3m", "share_of_atoms": 0.147, "formation_energy_eV_per_atom": -0.377, "structure_is_from": "OQMD"}, {"formula": "NH3·H2O", "space_group": "Pbca", "share_of_atoms": 0.093, "formation_energy_eV_per_atom": -0.675}, {"formula": "H2O", "space_group": "R-3", "share_of_atoms": 0.04, "formation_energy_eV_per_atom": -1.067, "structure_is_from": "the Materials Project"}, {"formula": "MnS", "space_group": "F-43m", "share_of_atoms": 0.027, "formation_energy_eV_per_atom": -1.103, "structure_is_from": "the Materials Project"}], "energy_above_that_mixture_meV_per_atom": 219}, "measured": ["Measured at 150 K: a = 7.198 Å, b = 7.830 Å, c = 14.782 Å, α = 103.09°, β = 101.38° and γ = 91.07° (Li et al., Crystal Growth & Design, 2011; COD 4500379). The relaxed volume is 4.4% smaller. In the measured cell, the relaxed fractional coordinates put every atom but H within 0.25 Å of its measured place, and every H within 0.37 Å. A measured place of H is often rough, above all where it was found with X-rays, which hardly see H and put it too near the atom that it is bonded to."], "notes_on_the_results": {"notes": ["DFT reaches this structure both by itself and after a learned potential has taken the relaxation's first steps. No distortion of lower symmetry was looked for, except any that an order of spins or orbitals brings, so the crystal may be unstable against one.", "The lowest orders that were compared lie within 1 meV per magnetic atom of each other, so in this method the crystal would order only below about 10 K, if at all, unless other pairs of spins couple more strongly.", "The strongest bonds, judged by their lengths, form chains and separate CH₄O groups, and the shortest contact between those is H–O at 1.65 Å. Between atoms other than H it is O–O at 2.63 Å.", "The formation energy is relative to N₂ molecules, H₂ molecules, antiferromagnetic δ-Mn (lower in r²SCAN+rVV10 than its usual form), graphite, O₂ molecules and orthorhombic S₈.", "The MnS in the mixture lies 13 meV per atom below its usual form, which is in space group Fm-3m (COD 9008675).", "The magnetic order is undecided, since the lowest states are too close to rank with confidence.", "The band gap is direct, at the zone-boundary point k = (0.5, −0.5, 0). Both edges of the gap belong to the majority spin. Here k is in the reciprocal axes of the conventional cell."]}, "run_times": {"relaxation_and_ground_state": ["The learned potential PET-OMat, first guess at the structure, which DFT may not use (75 atoms): 42 s on 4 vCPUs (AMD EPYC).", "r²SCAN+rVV10 single point, 17 runs (spin-polarised): from 19 s (75 atoms, 18 k-points) to 89 s (75 atoms, 64 k-points) on 16 vCPUs (AMD EPYC), summing to 13 min.", "r²SCAN+rVV10 relaxation, 5 runs (spin-polarised): from 52 s (75 atoms, 32 k-points, 2 steps) to 3.8 min (75 atoms, 24 k-points, 18 steps) on 16 vCPUs (AMD EPYC), summing to 9.8 min.", "r²SCAN+rVV10 single point with band energies, 2 runs (75 atoms, 60 k-points, spin-polarised): 1.8 min (bands at 68 k-points) and 2.2 min (bands at 134 k-points) on 16 vCPUs (AMD EPYC).", "Together these used 7.1 vCPU-hours."]}}